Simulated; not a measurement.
{"formula": "La2CuSbS5", "space_group": "Cmc2_1", "property": "Bader charges", "method": {"name": "r²SCAN, with Bader's analysis of the density", "program": "our DFT code", "known_error": "In our tests on over 100 crystals, our DFT code's and VASP's mean charges of an element differed by 0.01 e in the median, and by about 0.3 e at most, in perchlorates, where our DFT code's match a calculation with all the electrons."}, "notes": ["Sites are numbered by element in the order of the structure's list, and are given only where an element's atoms differ by 0.05 e or more.", "A Bader charge is not an oxidation state: in a salt it's usually smaller, and in an alloy it also counts how the atoms share the space.", "Our own script averages the atoms' charges, and gives any maximum of the density on a bond between two like atoms of a non-metal or metalloid to those atoms.", "The values leave out spin–orbit coupling.", "The remaining notes are on the crystal's structure and ground state.", "r²SCAN puts Cu's and Ag's filled d levels too high, so such a compound's gap is typically 0.6 to 1.1 eV too narrow, and can close."], "caution": "The crystal's structure or ground state is in some doubt; see the notes after the results.", "values": {"mean_charges_e": {"La": 1.91, "Cu": 0.44, "Sb": 1.25, "S": -1.1}, "charges_of_unlike_sites_e": {"S1": -0.98, "S2": -1.1, "S3": -1.05, "S4": -1.21, "S5": -1.17}, "mean_basin_volumes_Å3": {"La": 21.1, "Cu": 13.7, "Sb": 22.0, "S": 26.7}}, "structure": {"cell": {"a": 4.065, "b": 17.515, "c": 11.884}, "sites": [["La", "4a", 0, 0.119, 0], ["La", "4a", 0, 0.1237, 0.3713], ["Cu", "4a", 0, 0.2479, 0.5665], ["Sb", "4a", 0, 0.4072, 0.2033], ["S", "4a", 0, 0.0317, 0.6041], ["S", "4a", 0, 0.2988, 0.3719], ["S", "4a", 0, 0.3083, 0.0291], ["S", "4a", 0, 0.3518, 0.6816], ["S", "4a", 0, 0.495, 0.3867]], "relaxed_in": "r²SCAN", "starting_structure": "a calculated one from the Alexandria database"}, "ground_state": {"method": "r²SCAN", "program": "our DFT code", "energy_above_hull_meV_per_atom": 92, "magnetic_order": "none"}, "notes_on_the_results": {"notes": ["The remaining notes are on the crystal's structure and ground state.", "Another structure of this formula, one from the Materials Project in space group Ima2, lies 90 meV per atom below the crystal."]}, "run_times": {"this_property": ["Our DFT code, r²SCAN single point with Bader charges (18 atoms, 120 k-points): 73 s on 4 vCPUs (AMD EPYC)."]}}